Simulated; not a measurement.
{"formula": "Cs2CuMnS4", "space_group": "Fddd", "property": "Bader charges", "method": {"name": "r²SCAN+rVV10, with Bader's analysis of the density", "program": "our DFT code", "known_error": "In our tests on over 100 crystals, our DFT code's and VASP's mean charges of an element differed by 0.01 e in the median, and by about 0.3 e at most, in perchlorates, where our DFT code's match a calculation with all the electrons."}, "notes": ["A Bader charge is not an oxidation state: in a salt it's usually smaller, and in an alloy it also counts how the atoms share the space.", "Our own script averages the atoms' charges, and gives any maximum of the density on a bond between two like atoms of a non-metal or metalloid to those atoms.", "The remaining notes are on the crystal's structure and ground state.", "Without a U, the gap in r²SCAN+rVV10 of a compound with moments on an open d shell can be several times too narrow.", "r²SCAN+rVV10 can choose the wrong magnetic order, or give one to a crystal that really has none."], "caution": "The crystal's structure or ground state is in some doubt; see the notes after the results.", "structure": {"origin_choice": 2, "cell": {"a": 5.533, "b": 13.529, "c": 23.911}, "sites": [["Cs", "16g", 0.125, 0.125, 0.3016], ["Cu", "8a", 0.125, 0.125, 0.125], ["Mn", "8b", 0.125, 0.125, 0.625], ["S", "32h", 0.1055, 0.2854, 0.8245]], "relaxed_in": "r²SCAN+rVV10", "starting_structure": "a calculated one from the Alexandria database"}, "values": {"mean_charges_e": {"Cs": 0.83, "Cu": 0.56, "Mn": 1.17, "S": -0.85}, "mean_basin_volumes_Å3": {"Cs": 37.0, "Cu": 13.1, "Mn": 10.3, "S": 31.6}}, "ground_state": {"method": "r²SCAN+rVV10", "program": "our DFT code", "energy_above_hull_meV_per_atom": 25, "magnetic_order": "ferromagnetic", "kind_of_order_is_decided_in_this_method": false}, "notes_on_the_results": {"notes": ["The remaining notes are on the crystal's structure and ground state.", "The magnetic order is undecided, since the lowest states are too close to rank with confidence."]}, "run_times": {"this_property": ["Our DFT code, r²SCAN+rVV10 single point with Bader charges (16 atoms, 80 k-points, spin-polarised): 24 s on 16 vCPUs (AMD EPYC)."]}}